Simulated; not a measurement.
{"step": "CFO* → CF* + O*", "face": "Ir(100)", "about": "Part of a network of reactions for the thermal atomic layer deposition of Ir on itself. The slab was cut from the crystal at rev-vdW-DF2's lattice (a = 3.859 Å), and is 7.7 Å thick, with its lowest 60% of atoms held. In rev-vdW-DF2 its surface energy is 22% above that of the lowest face that was tried, (111). In rev-vdW-DF2's tests of this slab with Cl, CO and an adatom, a finer k-mesh than the energies' moved an energy of adsorption by up to 0.009 eV (0.5%), a wider cell (where the site was the same) by 0.02 eV (0.9%), and more held layers by 0.06 eV (3.3%), where the percentages are of those energies' mean size. This face is as it was cut. A real clean Ir(100) takes on a denser, nearly hexagonal top layer, which many adsorbates undo, and which wasn't calculated.", "method": "Plane-wave PAW DFT in our DFT code. rev-vdW-DF2 made the structures and vibrations, from starts that learned potentials proposed, and r²SCAN+rVV10, optB88-vdW and RPBE are single points on those structures. optB88-vdW is close kin to rev-vdW-DF2, so their agreement shows little, and RPBE has no dispersion, so it binds large fragments too weakly. A star marks what is adsorbed. Each fragment is alone in its cell on a clean face, where a film that grows is crowded and rough. Energies are electronic, with no zero-point energy unless they say so. The slab is Ir80, with its lowest 48 atoms held, in a cell of 1.19 nm² by 22.5 Å, with a dipole correction. Its k-mesh is 2×2 shifted for structures and 3×3 shifted for energies, which are extrapolated from a Gaussian smearing of 0.2 eV. Each energy had a search for lower electronic states. rev-vdW-DF2's also tested for a magnet, and the other methods have spin only where it found one. Wavenumbers are with the slab held still, so by the reduced mass the stretch of a bond to one of its atoms is too low, by up to about half where that atom is much the lighter. Reactants and products are each at their lowest found, and apart, from runs that aren't among those timed here. Atoms count as bonded within 1.22 times the sum of their covalent radii plus 0.1 Å, and hollows of different stacking aren't told apart.", "search": "The learned potential PET-MAD began 18 scans and 40 guesses with the bonds half made, and refined the lowest, which it also tried at 24 other places. Another learned potential climbed from 32 copies of the lowest tops. DFT tried 1 of the lowest paths, and a lower one may exist. Moves between sites and conformers are taken to be faster than the step. One calculator jumped between all these structures, which is the likely cause of any warning on its trajectory's energy.", "known_errors": ["Against 15 barriers of small molecules on Ru, Rh, Ir and NiAl, derived from measurements (three are those of functionals that match molecular beams, one of them RPBE), the mean absolute error was 0.41 eV (46% of the mean size) in rev-vdW-DF2, 0.50 (55%) in r²SCAN+rVV10, 0.35 (39%) in optB88-vdW and 0.16 (18%) in RPBE. On average rev-vdW-DF2 put the 7 from the gas 0.56 eV (77%) too low, the 5 splittings on the surface 0.29 eV (31%) too low and the 3 recombinations 0.28 eV (22%) too high. In rev-vdW-DF2, 29 differences between them of over 0.2 eV (0.87 on average) were 58% off, and 86% had the right sign. So rev-vdW-DF2 missed our pass mark (0.2 eV and 25%, with differences under 50% off and 85% right in sign). RPBE met it. Trends between faces are barely tested. No measured case had a halogen, a precursor or a large ligand, or was on Mo or a silicide.", "A random 162 steps were searched again on PET-MAD alone, about three times as hard and from another seed. In rev-vdW-DF2 its top was over 0.1 eV lower (about 14% of a typical barrier) in 24, and that much higher in 11. Only 10 of the lower ones were converged saddles that lead to the products, and those were at most 0.5 eV lower.", "As a test of the program alone, VASP made r²SCAN+rVV10 single points on the same structures for 1099 steps of smaller fragments without spin. Its barriers differed from our DFT code's by a mean 0.004 eV (0.6% of their mean size), and by at most 0.03."], "outcome": "The top is a saddle that was converged on DFT's forces, with a negative curvature along its mode. DFT relaxations from its two sides gave the structures before and after it. Those could stop at 0.05 eV/Å, so either may be a shelf and no true minimum.", "top_above_the_reactants_eV": {"rev-vdW-DF2": 0.75, "r²SCAN+rVV10": 0.78, "optB88-vdW": 0.78, "RPBE": 0.94, "range": "0.19 eV, 23% of their mean size (0.03 eV without RPBE)"}, "reaction_energy_eV": {"rev-vdW-DF2": -0.04, "r²SCAN+rVV10": -0.07, "optB88-vdW": 0.03, "RPBE": 0.12, "range": "0.19 eV, of values near zero (0.10 eV without RPBE)", "signs": "differ, but only by RPBE's"}, "rates": {"about": "By transition-state theory, at kT/h over the highest in free energy of the top and the two sides, with no tunnelling, diffusion or count of equivalent paths. Where two fragments meet, a constant is per site, and is to be multiplied by both coverages. The adsorbate's atoms vibrate harmonically on a rigid slab, with imaginary modes and those under 50 cm⁻¹ raised to that, which understates the entropy of what is loosely bound.", "°C": [200, 300, 400], "forward": {"rev-vdW-DF2_zero_point_change_to_the_top_eV": -0.06, "rev-vdW-DF2_prefactor_over_the_top_at_300_°C_per_s": "1.7e+12", "log10_rate_constant_per_s": {"rev-vdW-DF2": [4.8, 6.2, 7.1], "r²SCAN+rVV10": [4.5, 5.9, 6.8], "optB88-vdW": [4.6, 5.9, 6.9], "RPBE": [2.8, 4.5, 5.7], "range": [2.0, 1.7, 1.4], "range_without_RPBE": [0.3, 0.3, 0.3]}}, "backward": {"rev-vdW-DF2_zero_point_change_to_the_top_eV": 0.01, "rev-vdW-DF2_prefactor_over_the_top_at_300_°C_per_s": "3.6e+12", "log10_rate_constant_per_s": {"rev-vdW-DF2": [4.1, 5.6, 6.6], "r²SCAN+rVV10": [3.4, 5.0, 6.1], "optB88-vdW": [4.6, 6.0, 6.9], "RPBE": [3.8, 5.3, 6.4], "range": [1.2, 1.0, 0.8], "range_without_RPBE": [1.2, 1.0, 0.8]}}}, "in_rev-vdW-DF2": {"apart": {"CFO*": "O to 1 Ir; C to 1 Ir", "CF*": "C to 4 Ir", "O*": "O to 2 Ir"}, "along_the_path": {"before": {"eV_against_the_top_on_the_structures_mesh": -0.68, "parting_O1–C2_Å": 1.38, "bonded": "O to 2 Ir; C to 2 Ir"}, "top": {"eV_against_the_top_on_the_structures_mesh": 0.0, "parting_O1–C2_Å": 1.98, "bonded": "O to 2 Ir; C to 2 Ir"}, "after": {"eV_against_the_top_on_the_structures_mesh": -0.47, "parting_O1–C2_Å": 2.92, "bonded": "O to 2 Ir; C to 2 Ir"}}, "at_the_top": {"bonds_to_the_slab_Å": {"O1–Ir(s)": [1.99, 1.99], "C2–Ir(s)": [1.98, 1.98]}, "own_bonds_Å": {"C2–F3": 1.31}, "bader_charge_e": -0.84, "bader_charges_e": {"O1": -0.75, "C2": 0.53, "F3": -0.62}, "work_function_eV": {"clean": 5.81, "with_it": 5.87}, "d_band_centre_of_the_bonded_atoms_when_clean_eV": -2.02, "largest_move_of_a_slab_atom_Å": 0.12, "wavenumbers_cm-1": "458i 155 175 316 389 414 541 564 1206", "structure_Å": "O1 0.00 0.00 1.42; C2 0.00 1.98 1.45; F3 0.00 2.11 2.75; Ir(s) 1.44 -0.33 0.09; Ir(s) -1.44 -0.33 0.09; Ir(s) 1.38 2.41 0.09; Ir(s) -1.38 2.41 0.09"}}, "run_times": ["a search for a fragment's poses with the learned potential PET-MAD (83 atoms): 445 s on 16 vCPUs (AMD EPYC).", "a search for a step's saddles with the learned potential PET-MAD (83 atoms): 566 s on 16 vCPUs (Intel Xeon).", "rev-vdW-DF2 search for a saddle and its ends in our DFT code, with the learned potential PET-MAD choosing the steps (83 atoms): 400 s on 16 vCPUs (AMD EPYC).", "rev-vdW-DF2 relaxation of a slab in our DFT code (80 atoms): 58 s on 16 vCPUs (Intel Xeon).", "rev-vdW-DF2 single point on a slab in our DFT code, with a search for lower electronic states, 3 runs (80 to 83 atoms): 42 to 472 s each on 16 vCPUs (AMD EPYC).", "r²SCAN+rVV10 single point on a slab in our DFT code, with a search for lower electronic states, 2 runs (80 to 83 atoms): 175 to 184 s each on 16 vCPUs (AMD EPYC).", "optB88-vdW single point on a slab in our DFT code, with a search for lower electronic states, 2 runs (80 to 83 atoms): 99 to 103 s each on 16 vCPUs (Intel Xeon).", "RPBE single point on a slab in our DFT code, with a search for lower electronic states, 2 runs (80 to 83 atoms): 63 to 84 s each on 16 vCPUs (Intel Xeon).", "searches for saddles and their ends with a learned potential, and not DFT (83 atoms): 6 s on one shared H100.", "rev-vdW-DF2 force constants of an adsorbate by finite differences in our DFT code (83 atoms): 497 s on 16 vCPUs (AMD EPYC)."]}